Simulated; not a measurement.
{"formula": "Na2USiO6", "space_group": "P4_2/m", "property": "relaxed structure and formation energy", "method": {"name": "r²SCAN", "program": "dft", "known_error": "On compounds of Pa to Cm in our tests, with or without rVV10, it missed over 50 measured formation enthalpies by 0.07 to 0.08 eV per atom and 147 volumes by 2.2% on average. Its competing phases and elements may have used any of our builds. Put on one zero, their energies agreed within 0.13 meV per atom in nine of ten, but about one magnetic run in fifty ended in another state."}, "notes": ["A learned potential took the relaxation's first steps, and DFT finished it. No distortion of lower symmetry was looked for, except any that an order of spins or orbitals brings, so the crystal may be unstable against one.", "The values with spin–orbit coupling rest on a further run, with no atom moved. All the others leave it out. With Pa to Cm we haven't tested the coupling's effect on the formation energy against measurement, and it can differ much between functionals and between programs.", "The hull is built from a list of measured and predicted phases of these elements, in the same method. Most of those were relaxed by a learned potential and then loosely by DFT, which in a few left the potential's cell as it was.", "In our tests the cohesive energies of Th to Cm missed by up to 1 eV per atom.", "A label such as Na1 counts that element's sites, in the structure's order.", "The formation energy is relative to bcc Na, α-U, diamond Si and O₂ molecules.", "Uranium has no stable isotope, so this crystal is radioactive.", "Where empty 5f levels set the gap, that in r²SCAN can be far narrower than a hybrid functional's, and we haven't tested it against measurement.", "With spin–orbit coupling a gap in r²SCAN is usually too narrow, so it needn't be nearer the real one than the gap without."], "structure": {"cell": {"a": 5.335, "c": 9.427}, "sites": [["Na", "2c", 0, 0.5, 0], ["Na", "2e", 0, 0, 0.25], ["U", "2d", 0, 0.5, 0.5], ["Si", "2f", 0.5, 0.5, 0.25], ["O", "4j", 0.1927, 0.1516, 0], ["O", "8k", 0.2828, 0.3546, 0.3424]], "relaxed_in": "r²SCAN", "before_relaxation": {"source": "a guess, made by putting other elements into another crystal's structure, and relaxing or resizing it with learned potentials", "space_group": "P4_2/m", "cell": {"a": 5.329, "c": 9.415}, "sites": [["Na", "2c", 0, 0.5, 0], ["Na", "2e", 0, 0, 0.25], ["U", "2d", 0, 0.5, 0.5], ["Si", "2f", 0.5, 0.5, 0.25], ["O", "4j", 0.1904, 0.1526, 0], ["O", "8k", 0.2816, 0.355, 0.3425]]}}, "values": {"formation_energy_eV_per_atom": -2.891, "energy_above_hull_meV_per_atom": 0, "cohesive_energy_eV_per_atom": 5.82, "band_gap_eV": 2.47, "gap_is_direct": false, "least_direct_gap_eV": 2.5, "density_g_per_cm3": 5.05, "volume_Å3_per_atom": 13.41, "magnetic_order": "none", "formation_energy_with_spin_orbit_eV_per_atom": -2.91, "band_gap_with_spin_orbit_eV": 2.28, "least_direct_gap_with_spin_orbit_eV": 2.29, "dimensions_of_bonding": 3, "is_polar": false, "nearest_neighbours_Å": {"Si–O": 1.64, "U–O": 1.83, "Na–O": 2.12}, "neighbours": {"Na1": "6 O (2 at 2.12 and 4 at 2.67 Å, the nearest two 180° apart)", "Na2": "8 O (4 at 2.57 and 4 at 2.70 Å) [distorted NaO₈ triangular dodecahedron]", "U": "6 O (2 at 1.83 and 4 at 2.25 Å, the nearest two 180° apart) [UO₆ octahedron, uneven bonds, angles 82 to 98°]", "Si": "4 O at 1.64 Å [SiO₄ tetrahedron, angles 106 to 116°]", "O1": "1 U at 1.83 Å and 3 Na (1 at 2.12 and 2 at 2.70 Å)", "O2": "1 Si at 1.64 Å, 1 U at 2.25 Å and 2 Na at 2.57 and 2.67 Å"}, "shortest_distances_of_other_pairs_Å": {"Na–Na": 3.56, "Na–U": 3.56, "Na–Si": 3.56, "U–Si": 3.56}, "lowest_mixture_of_other_formulas": [{"formula": "Na2U2O7", "space_group": "C2/m", "share_of_atoms": 0.55, "formation_energy_eV_per_atom": -3.025, "structure_is_from": "the Materials Project"}, {"formula": "Na2Si2O5", "space_group": "P2_1/c", "share_of_atoms": 0.45, "formation_energy_eV_per_atom": -2.728, "structure_is_from": "the Materials Project"}], "energy_above_that_mixture_meV_per_atom": 0}, "measured": ["Measured on Na2(UO2)SiO4 (I41/acd): density 4.85 g/cm³ (single crystal).", "Measured on Na2USiO6 (I41/acd): volume 13.52 Å³/atom (diffraction)."], "notes_on_the_results": {"notes": ["Through its 6 O, Na1 shares edges with 4 Na and 2 U, and corners with 2 U and 4 Si. Through its 8 O, Na2 shares edges with 6 Na and 4 U, and corners with 4 Si. Through its 6 O, U shares edges with 6 Na, and corners with 2 Na and 4 Si. Through its 4 O, Si shares corners with 8 Na and 4 U.", "Another structure of this formula, one from the Materials Project in space group I4_1/acd, lies 49 meV per atom above the crystal.", "The relaxed crystal is itself among the listed phases, one built by analogy with a form of Na₂UGeO₆.", "No moments survive from a start with parallel spins.", "The band gap is indirect, from a point near k = (0.15, 0.06, 0.5) to M. The least direct gap lies at a point near k = (0.21, 0.08, 0.5). Here k is in the reciprocal axes of the conventional cell."]}, "run_times": {"relaxation_and_ground_state": ["The learned potential PET-OMat, first guess at the structure, which DFT may not use (20 atoms): 10 s on 4 vCPUs (Intel Xeon).", "r²SCAN single point, 3 runs (20 atoms): from 14 s (36 k-points) to 25 s (150 k-points) on 4 vCPUs (Intel Xeon), summing to 55 s.", "r²SCAN relaxation (20 atoms, 36 k-points, 6 steps): 51 s on 4 vCPUs (Intel Xeon).", "r²SCAN single point with band energies (20 atoms, 36 k-points, bands at 52 k-points): 13 s on 16 vCPUs (Intel Xeon).", "r²SCAN single point with band energies, 2 runs (20 atoms, 36 k-points): 13 s (bands at 26 k-points) and 21 s (bands at 20 k-points) on 4 vCPUs (Intel Xeon).", "r²SCAN+SOC single point with band energies, 2 runs (20 atoms, 36 k-points): 14 s (bands at 14 k-points) and 16 s (with a search for the band edges over many further k-points) on 16 vCPUs (Intel Xeon).", "Together these used 21 vCPU-minutes."]}}